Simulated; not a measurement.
{"formula": "Pt3CuSi5", "space_group": "C2/c", "property": "electric field gradients and quadrupole couplings", "method": {"name": "r²SCAN", "program": "dft", "known_error": "These runs use's own PAW data, which differ from the ground state's."}, "notes": ["The gradients are for atoms at rest. Vzz is the tensor's principal value of largest size. A coupling is the size of eQVzz/h, for the isotope's tabulated quadrupole moment Q (Stone, IAEA, INDC(NDS)-0833, 2021). A site's number counts its element's sites in the structure's order.", "Spin–orbit coupling is left out, which can move the gradients at and beside Pt. In our tests it moved some heavy elements' by next to nothing, and Bi's in Bi₂Se₃ by over half."], "caution": "Some of these results are doubtful; see the notes after them.", "structure": {"cell": {"a": 13.057, "b": 5.802, "c": 7.782, "beta": 106.79}, "sites": [["Pt", "4a", 0, 0, 0], ["Pt", "8f", 0.1777, 0.4849, 0.3393], ["Cu", "4e", 0, 0.6981, 0.25], ["Si", "4e", 0, 0.2652, 0.25], ["Si", "8f", 0.1604, 0.2424, 0.5895], ["Si", "8f", 0.1626, 0.2386, 0.0734]], "relaxed_in": "r²SCAN", "starting_structure": "a guess, made by putting other elements into another crystal's structure, and relaxing or resizing it with learned potentials"}, "values": {"sites": {"Pt1": {"Vzz_1e21_V_per_m2": 14.6, "asymmetry": 0.22, "Vzz_axis": "at 75° to its shortest bond (to Si)"}, "Pt2": {"Vzz_1e21_V_per_m2": 3.81, "asymmetry": 0.95, "Vzz_axis": "at 84° to its shortest bond (to Si)"}, "Cu": {"Vzz_1e21_V_per_m2": 1.75, "asymmetry": 0.23, "isotope": "63Cu", "quadrupole_coupling_size_MHz": 9.33, "highest_NQR_line_MHz": 4.71}, "Si1": {"Vzz_1e21_V_per_m2": -3.33, "asymmetry": 0.09}, "Si2": {"Vzz_1e21_V_per_m2": -1.25, "asymmetry": 0.78}, "Si3": {"Vzz_1e21_V_per_m2": 1.02, "asymmetry": 0.82}}}, "ground_state": {"method": "r²SCAN", "program": "dft", "energy_above_hull_meV_per_atom": 22, "magnetic_order": "none"}, "notes_on_the_results": {"notes": ["At Pt2, a coarser mesh of k-points changes the gradient by 14%.", "By Löwdin's projections in the DFT code, Pt1's d orbitals hold 8.96 electrons, and dxy + dx²−y² − (dxz + dyz)/2 − dz² is −0.21, with z along the axis of Vzz; Pt2's d orbitals hold 8.90 electrons, and dxy + dx²−y² − (dxz + dyz)/2 − dz² is 0.00, with z along the axis of Vzz. These counts move charge from anions to cations, so they compare only between sites with like neighbours, and to about 0.03 electron. A positive imbalance makes Vzz more positive, but uneven p orbitals, which aren't counted, often outweigh it.", "The gradient at Pt1 and Pt2 is what is left of large parts that cancel.", "At Cu, Si1, Si2 and Si3, a coarser mesh of k-points may change the gradient by up to a quarter, or by 0.04 × 10²¹ V/m² where it is small.", "We haven't compared a gradient at Pt1 and Pt2 with measurement, so the known error doesn't cover it.", "Where the asymmetry is near 1, Vzz's sign and axis say little."]}, "run_times": {"this_property": ["r²SCAN single point with electric field gradients (18 atoms, 672 k-points): 37 s on 16 vCPUs (Intel Xeon).", "r²SCAN single point with electric field gradients on a coarser k-mesh as a check (18 atoms, 360 k-points): 69 s on 4 vCPUs (Intel Xeon).", "r²SCAN single point (18 atoms, 360 k-points): 36 s on 16 vCPUs (AMD EPYC).", "Together these used 24 vCPU-minutes."]}}